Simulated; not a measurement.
{"conductor": "Rh (fcc)", "boundary": "Σ3 (112)[1-10] symmetric tilt boundary", "disorientation_deg": 60.0, "guest": "Mo", "series": ["The resistance that guests add to the Σ3 (112)[1-10] symmetric tilt boundary of Rh (fcc)", "The resistance that Mo adds to conductors' grain boundaries"], "method": "Landauer transmission at zero bias between two semi-infinite perfect crystals, from plane-wave PAW DFT in our DFT code, in r²SCAN, PBEsol and LAK (the meta-GGA of Lebeda, Aschebrock and Kümmel), all on one structure. The junction's potential comes from a slab of 62 atoms, with about 15 Å or more of each crystal, k-points that span 38 Å or more, a Gaussian smearing of 0.1 eV and no search for lower electronic states. Each crystal's potential comes from a bulk run of its own. The plane waves fade out smoothly around 450 eV in r²SCAN, 360 eV in PBEsol and 570 eV in LAK. The conductance per area, G, is averaged over the electrons' energies at 300 K, with the atoms at rest, and is summed over 1,082 inequivalent k-points in r²SCAN, which the program refined. With G₁ and G₂ the perfect crystals' ballistic conductances, the specific resistance is 1/G − (1/G₁ + 1/G₂)/2, a formula that takes the arriving electrons' directions to be randomised. 1 fΩ m² is 10⁻¹⁵ Ω m². Those sizes and methods are of the cell with 5.65 guests per nm². The clean boundary has the same cutoffs, in its own repeat.", "structure_found_by": "The clean boundary is flat, ordered and at 0 K. 2,551 trials on interatomic potentials, ranked by the learned potential PET-MAD, proposed its forms. r²SCAN relaxed the best in a periodic bicrystal, whose boundaries are about 13 Å apart, and this is the lowest that ended soundly, or the simplest that ties with it. It was then set between two perfect crystals at r²SCAN's lattice, which were held at the offset of that bicrystal's grains, and r²SCAN relaxed the 19 Å between them again, in a slab with about 7 Å or more of each. At 1.41 guests per nm², a learned potential proposed the guest's sites, r²SCAN relaxed 6 of them, and the lowest sound one was taken. Each denser cell starts from that site in a smaller repeat, with no new search, so it needn't be the lowest form at its coverage, and whether it would form wasn't calculated. Every cell was relaxed as a bicrystal with guests at one of its two boundaries, whose grains could part and slide, and then between perfect crystals as the clean one was. The guests are an ordered array, and not a random one. The dilute guest had no moment over 0.1 μB, so no cell has spin.", "tests": "On 15 ordered grain boundaries in 11 conductors, 25 Å of each crystal in the slab changed the resistance by at most 0.5%. Relaxing a region about 10 Å thicker around each of those boundaries changed its resistance by at most 2%. As a second code, SIESTA with TBtrans repeated 200 of our smaller ordered boundaries in PBEsol, on the same structures and by the same formula. Of those, 95 had a guest, and 183 were drawn at random. It gave no result on 2 more. Our DFT code's whole resistance differed from SIESTA's by a median 1.3%, and by at most 20%. In seven null tests, in which the guest was the host's own atom in a shaken supercell, the resistance came within 1.5% of the clean boundary's, and our margin for a real change is twice that. Without the refined run, what the guests add in the main method moved by a median 0.2% of the clean boundary's resistance, and by at most 3%, in 51 cells of 19 cases. A null test at copper's coherent twin was then 3.6% off, so without that run the margin is 7% at a boundary that reflects under a tenth.", "lab_check": "We found no usable measurement of what a known amount of an impurity adds to a boundary's resistance. On elemental metals' clean boundaries this method missed its lab check, as in earlier studies, since real polycrystals resisted up to several times as much.", "the_dilute_site": {"about": "In r²SCAN, PBEsol and RPBE, on r²SCAN's structures, scaled to each method's lattice, at a fixed length and at 0 K. A negative energy favours the boundary over the guest's lowest site in the bulk. In 20 tests, twice the area moved such an energy by about 0.04 eV on average (3 to 6% of the mean size), and by 0.2 eV at most. The lab check above isn't of these energies.", "sort": "in place of Rh", "distance_from_the_boundary's_plane_A": 4.29, "segregation_energy_eV": {"r²SCAN": -0.07, "PBEsol": -0.07, "RPBE": -0.06}}, "by_coverage": [{"guests_per_nm2": 1.41, "guests'_spacing_along_their_rows_and_between_those_A": [8.5, 8.3], "doubts": ["Some of these results are doubtful; see the notes after them."], "results": {"r²SCAN": {"specific_resistance_fOhm_m2": 0.4, "conductance_per_fOhm_m2": 1.201, "perfect_crystal's_ballistic_conductance_per_fOhm_m2": 2.31, "percent_of_channels_reflected": 48.1, "program's_estimate_of_the_k_sum's_error_in_the_conductance_percent": 0.8}, "PBEsol": {"specific_resistance_fOhm_m2": 0.417, "conductance_per_fOhm_m2": 1.172, "perfect_crystal's_ballistic_conductance_per_fOhm_m2": 2.29, "percent_of_channels_reflected": 48.9, "program's_estimate_of_the_k_sum's_error_in_the_conductance_percent": 0.8}, "LAK": {"specific_resistance_fOhm_m2": 0.381, "conductance_per_fOhm_m2": 1.235, "perfect_crystal's_ballistic_conductance_per_fOhm_m2": 2.33, "percent_of_channels_reflected": 47.1, "program's_estimate_of_the_k_sum's_error_in_the_conductance_percent": 0.7}}, "clean_boundary's_specific_resistance_fOhm_m2": {"r²SCAN": 0.368, "PBEsol": 0.385, "LAK": 0.347}, "added_resistance_fOhm_m2": {"r²SCAN": 0.033, "PBEsol": 0.032, "LAK": 0.034}, "added_as_percent_of_the_clean": {"r²SCAN": 9, "PBEsol": 8, "LAK": 10}, "agreement": "All 3 methods with a value have it raise the resistance, by 8% to 10%.", "in_r²SCAN": {"guest's_neighbours_within_1.25_times_its_shortest_bonds_A": {"Rh": [2.63, 2.64, 2.64, 2.66, 2.66, 2.69, 2.69, 2.7, 2.7, 2.71, 2.71, 2.72]}, "widening_over_the_clean_boundary_A": 0.01, "grains'_slide_from_the_start_A": 0.01, "largest_change_in_a_distance_under_3.5_A_from_the_start_A": 0.01, "guest's_Bader_charge_e": 1.09}, "notes_on_the_results": {"doubts": ["In r²SCAN and PBEsol and LAK this cell or the clean one lacks the second, refined self-consistent run, so their difference is less sure."]}}, {"guests_per_nm2": 2.83, "guests'_spacing_along_their_rows_and_between_those_A": [5.4, 6.6], "doubts": ["Some of these results are doubtful; see the notes after them."], "results": {"r²SCAN": {"specific_resistance_fOhm_m2": 0.453, "conductance_per_fOhm_m2": 1.13, "perfect_crystal's_ballistic_conductance_per_fOhm_m2": 2.31, "percent_of_channels_reflected": 51.2, "program's_estimate_of_the_k_sum's_error_in_the_conductance_percent": 0.7}, "PBEsol": {"specific_resistance_fOhm_m2": 0.467, "conductance_per_fOhm_m2": 1.109, "perfect_crystal's_ballistic_conductance_per_fOhm_m2": 2.3, "percent_of_channels_reflected": 51.8, "program's_estimate_of_the_k_sum's_error_in_the_conductance_percent": 0.8}, "LAK": {"specific_resistance_fOhm_m2": 0.436, "conductance_per_fOhm_m2": 1.156, "perfect_crystal's_ballistic_conductance_per_fOhm_m2": 2.33, "percent_of_channels_reflected": 50.4, "program's_estimate_of_the_k_sum's_error_in_the_conductance_percent": 0.8}}, "clean_boundary's_specific_resistance_fOhm_m2": {"r²SCAN": 0.368, "PBEsol": 0.385, "LAK": 0.347}, "added_resistance_fOhm_m2": {"r²SCAN": 0.085, "PBEsol": 0.082, "LAK": 0.088}, "added_as_percent_of_the_clean": {"r²SCAN": 23, "PBEsol": 21, "LAK": 25}, "agreement": "All 3 methods with a value have it raise the resistance, by 21% to 25%.", "in_r²SCAN": {"guest's_neighbours_within_1.25_times_its_shortest_bonds_A": {"Rh": [2.62, 2.63, 2.63, 2.69, 2.69, 2.69, 2.69, 2.69, 2.7, 2.7, 2.71, 2.71]}, "widening_over_the_clean_boundary_A": 0.02, "grains'_slide_from_the_start_A": 0.04, "largest_change_in_a_distance_under_3.5_A_from_the_start_A": 0.06, "guest's_Bader_charge_e": 1.08}, "notes_on_the_results": {"doubts": ["In r²SCAN and PBEsol and LAK this cell or the clean one lacks the second, refined self-consistent run, so their difference is less sure.", "In the transmission's longer slab r²SCAN leaves a force of 0.11 eV/Å on a relaxed atom."]}}, {"guests_per_nm2": 5.65, "guests'_spacing_along_their_rows_and_between_those_A": [2.7, 6.6], "doubts": ["Some of these results are doubtful; see the notes after them."], "results": {"r²SCAN": {"specific_resistance_fOhm_m2": 0.533, "conductance_per_fOhm_m2": 1.036, "perfect_crystal's_ballistic_conductance_per_fOhm_m2": 2.31, "percent_of_channels_reflected": 55.2, "program's_estimate_of_the_k_sum's_error_in_the_conductance_percent": 0.7}, "PBEsol": {"specific_resistance_fOhm_m2": 0.543, "conductance_per_fOhm_m2": 1.022, "perfect_crystal's_ballistic_conductance_per_fOhm_m2": 2.3, "percent_of_channels_reflected": 55.5, "program's_estimate_of_the_k_sum's_error_in_the_conductance_percent": 0.8}, "LAK": {"specific_resistance_fOhm_m2": 0.522, "conductance_per_fOhm_m2": 1.052, "perfect_crystal's_ballistic_conductance_per_fOhm_m2": 2.33, "percent_of_channels_reflected": 54.9, "program's_estimate_of_the_k_sum's_error_in_the_conductance_percent": 0.7}}, "clean_boundary's_specific_resistance_fOhm_m2": {"r²SCAN": 0.368, "PBEsol": 0.385, "LAK": 0.347}, "added_resistance_fOhm_m2": {"r²SCAN": 0.165, "PBEsol": 0.158, "LAK": 0.174}, "added_as_percent_of_the_clean": {"r²SCAN": 45, "PBEsol": 41, "LAK": 50}, "agreement": "All 3 methods with a value have it raise the resistance, by 41% to 50%.", "in_r²SCAN": {"guest's_neighbours_within_1.25_times_its_shortest_bonds_A": {"Rh": [2.62, 2.65, 2.65, 2.69, 2.69, 2.69, 2.7, 2.7, 2.71, 2.71], "Mo": [2.69, 2.69]}, "widening_over_the_clean_boundary_A": 0.05, "grains'_slide_from_the_start_A": 0.09, "largest_change_in_a_distance_under_3.5_A_from_the_start_A": 0.07, "guest's_Bader_charge_e": 0.93}, "notes_on_the_results": {"doubts": ["In r²SCAN and PBEsol and LAK this cell or the clean one lacks the second, refined self-consistent run, so their difference is less sure.", "In the transmission's longer slab r²SCAN leaves a force of 0.11 eV/Å on a relaxed atom."]}}], "the_boundary": {"about": "In r²SCAN, for the clean boundary in the periodic bicrystal. A bond joins atoms within 3.24 Å. An atom is disturbed if its neighbours lie, as a root mean square, over a tenth of the shortest bond from their places in either grain.", "lattice_constants_A": [3.801, 3.801, 3.801], "energy_J_m2": 0.969, "excess_volume_A3_per_A2": 0.21, "repeat's_area_A2": 17.7, "the_boundary's_plane_is": "a glide plane", "disturbed_atoms_per_nm2": 33.9, "net_bonds_missing_per_nm2": 22.6, "shortest_distances_A": {"bicrystal": {"Rh–Rh": 2.59}, "bulk": {"Rh–Rh": 2.69}}}, "structure_at_5.65_guests_per_nm2": {"guest's_place_among_the_atoms_between_counted_from_0": 6, "repeat_in_the_plane_A": [[2.6874, 0.0, 0.0], [0.0, 6.5829, 0.0]], "lower_crystal": {"fills_the_heights_below_A": 3.219, "vectors_A": [[-2.6874, 0.0, 0.0], [0.0, -6.5829, 0.0], [1.3437, -2.1943, 0.7758]], "atoms_A": [["Rh", 2.014, 6.055, 5.934]]}, "atoms_between_A": [["Rh", 0.67, 6.056, 3.589], ["Rh", 2.014, 3.86, 4.385], ["Rh", 0.67, 1.642, 5.163], ["Rh", 2.014, 6.06, 5.977], ["Rh", 0.67, 3.897, 6.705], ["Rh", 2.014, 1.645, 7.505], ["Mo", 0.67, 6.043, 8.333], ["Rh", 2.014, 3.863, 9.003], ["Rh", 0.67, 1.604, 9.841], ["Rh", 2.014, 6.06, 10.665], ["Rh", 0.67, 3.84, 11.318], ["Rh", 2.014, 1.706, 12.127], ["Rh", 2.014, 4.919, 13.223], ["Rh", 0.67, 0.481, 13.987], ["Rh", 2.014, 2.695, 14.661], ["Rh", 0.67, 4.872, 15.494], ["Rh", 2.014, 0.496, 16.292], ["Rh", 0.67, 2.68, 17.019], ["Rh", 2.014, 4.867, 17.819], ["Rh", 0.67, 0.475, 18.595], ["Rh", 2.014, 2.673, 19.344], ["Rh", 0.67, 4.864, 20.143], ["Rh", 2.014, 0.476, 20.919], ["Rh", 0.67, 2.669, 21.676]], "upper_crystal": {"fills_the_heights_above_A": 22.075, "vectors_A": [[2.6874, 0.0, 0.0], [0.0, 6.5829, 0.0], [-1.3437, 2.1943, 0.7758]], "atoms_A": [["Rh", 0.67, 0.475, 18.584]]}}, "run_times": ["r²SCAN relaxation between two leads, in our DFT code, 2 runs (42 atoms): 49 to 127 s each on 16 vCPUs (AMD EPYC, Intel Xeon).", "r²SCAN relaxation of a bicrystal and its third vector, in our DFT code, 2 runs (128 atoms): 56 to 248 s each on 32 vCPUs (AMD EPYC 9755, Intel Xeon).", "r²SCAN relaxation between two leads, in our DFT code (168 atoms): 360 s on 32 vCPUs (Intel Xeon 6975P-C).", "r²SCAN transmission in our DFT code (248 atoms): 182 s on one H100.", "PBEsol transmission in our DFT code (248 atoms): 229 s on one H100.", "LAK transmission in our DFT code (248 atoms): 269 s on one H100.", "r²SCAN transmission in our DFT code, 2 runs (62 atoms): 545 to 1,558 s each on 16 vCPUs (Intel Xeon 6975P-C).", "PBEsol transmission in our DFT code, 2 runs (62 atoms): 543 to 1,019 s each on 16 vCPUs (Intel Xeon, Intel Xeon 6975P-C).", "LAK transmission in our DFT code, 2 runs (62 atoms): 691 to 2,528 s each on 16 vCPUs (Intel Xeon 6975P-C, Intel Xeon Platinum 8259CL).", "r²SCAN relaxation of a bicrystal and its third vector, in our DFT code, 4 runs (32 to 64 atoms): 22 to 118 s each on 16 vCPUs (Intel Xeon, Intel Xeon 6975P-C).", "r²SCAN relaxation between two leads, in our DFT code (84 atoms): 14 s on one H100.", "r²SCAN transmission in our DFT code (124 atoms): 1,972 s on 32 vCPUs (AMD EPYC 9755).", "PBEsol transmission in our DFT code (124 atoms): 1,686 s on 32 vCPUs (Intel Xeon).", "LAK transmission in our DFT code (124 atoms): 1,475 s on 32 vCPUs (AMD EPYC)."]}